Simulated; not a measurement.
{"film": "Mo5Si3", "face": "Mo₅Si₃(110)", "precursor": "MoH2Cp2", "co_reactants": ["SiH4"], "abbreviations": {"CpH": "cyclopentadiene, C5H6", "Cp": "cyclopentadienyl, C5H5"}, "about": "A calculated cycle of thermal atomic layer deposition (ALD), in growth on one face of the film itself, so it says nothing of nucleation on another material. Its values are calculated, and use a measurement only where they say so. The precursor and the process may never have been tried, and volatility wasn't calculated. * marks an adsorbed species, (g) a gas and (s) a solid. Formulas show which atoms are joined, and no multiple bonds.", "caveat": "In rev-vdW-DF2's tests of this slab with Cl, CO and an adatom, a finer k-mesh than the energies' moved an energy of adsorption by up to 0.01 eV (0.7%), a wider cell (where the site was the same) by 0.010 eV (0.5%), and more held layers by 0.11 eV (5.8%), where the percentages are of those energies' mean size.", "series": ["Thermal ALD on Mo₅Si₃(110) with SiH4, in which the metal's precursor changes", "Thermal ALD on Mo₅Si₃(110) from MoH2Cp2, in which the co-reactant changes", "Thermal ALD from MoH2Cp2 and SiH4, in which the film or its face changes"], "conditions": "MoH2Cp2 at 10 Pa for 2 s, then SiH4 at 100 Pa for 10 s, each followed by 5 s in vacuum.", "method": {"slab": "The slab was cut from the crystal at rev-vdW-DF2's lattice (a = 9.661, c = 4.905 Å), and is 6.8 Å thick, with its lowest 39% of atoms held and Si outermost. In rev-vdW-DF2 it had the lowest surface energy of 18 endings of 3 low-index faces that aren't polar, each in its smallest cell, at chemical potentials midway between those of the film's equilibria with its two neighbouring solids.", "dft": "Plane-wave PAW DFT in our DFT code. Each adsorbed fragment and each step was calculated alone on a slab about 11 to 14 Å wide. Learned potentials proposed poses and paths, and rev-vdW-DF2 gave the structures and the adsorbates' harmonic vibrations. r²SCAN+rVV10, optB88-vdW and RPBE are single points on those. optB88-vdW is close kin to rev-vdW-DF2, so their agreement shows little. RPBE has no dispersion, and can leave a molecule unbound on those structures, which acts as a false barrier to its landing, so its kinetics means little for bulky precursors.", "network": "The steps were listed by rule: the loss of each ligand, the scissions of small fragments, chosen transfers of H and of ligands, and the ways to volatile products. A step outside that list may be faster. A metal complex or silane that any of our cycles doses is taken only in the pose in which it lands, even where a step makes it on the face. Some have a form that is lower by 0.2 to about 2 eV, so such a step can be far too slow. A larger ligand breaks down only by the one or two routes that a rough search with the learned potential PET-MAD found easiest, and takes H in one order. That choice matters: for one Ru precursor, adding other cycles' carbon fragments cut the growth 7 to 600 times, and the precursor's own deposition thousands of times.", "rates": "Harmonic transition-state theory, on the adsorbates' own modes less a saddle's lowest, with those under 50 cm⁻¹ raised to that, and ideal gases with their full entropy. There's no tunnelling, and equivalent paths count once. Diffusion and a molecule's landing in its adsorbed state are assumed to have no barrier. An atom joins or leaves a solid, with no barrier, as a bare adatom. On a flat face a lone one usually lies well above the solid, so the last ligand may leave more easily at a real step or island. A metal atom can also do so with one of the face's O, as at a kink, and in a further run with one halogen. Either can give etching, which may or may not be real. Where DFT's layers of a compound film's own elements, or of Al or Zn, gather into islands, atoms also pass straight between those and the solids, which can speed etching as well as growth, though a step's values are a lone adatom's. Other atoms first have to leave theirs.", "simulation": "Our own mean-field rate equations, with 15 sites a nm² and nothing fitted to measurements, ran from the clean face for up to 100 cycles. Residues can go on building up for thousands, so even a growth that isn't marked as still changing may later fall, or stop. By-products never return, one with a metal, Si or B but no C or H leaves no faster than its vapour pressure in that functional allows (where it isn't also a reactant, and the calculated solids and 100 Pa of O2 can make it up; RPBE's is often many powers of ten above the others', and can give false etching), and the face keeps its structure. In a cycle, residues stay on top and block the face, and a solid that their chemical potentials favour is only noted. The precursor was also run by itself, on the steps that all its cycles on this face share, and once more with its metal's carbides, nitrides, oxides and phosphides free to grow and one atomic layer of the film within reach. Any carbon of its own can also become graphite, with no barrier, in a third such run, and in no other. In those three its own O, and its N except on a nitride, are crowded as its other fragments are. No other solid has a surface of its own, so the model can miss the growth of an oxide that ends a real window. The cycles ended sooner only where they repeated exactly, or were very slow to integrate. Any others are marked as still changing if their deposit varied by over 5% plus 0.005 atoms a nm² in the last 30, unless they swing. A swing's mean can depend on the time steps. The metal and each calculated compound of the film's two elements can grow, with no barrier to nucleation or to mixing, though a bare metal atom reaches a compound only through its pure solid, and one atomic layer of the earlier film can react in each cycle, or in the whole of a reactant's run by itself. Many windows rest on that depth. Si or B that nothing takes up stays adsorbed, so its dose limits itself by assumption. Bare foreign adatoms that are under 1e-20 a site name no solid, unless the face also holds islands of them, or bare carbon chains.", "crowding": "A fragment's binding weakens as in DFT's layers of it, or of one with the same two or more atoms other than H, and steeply beyond the densest, which a small cell can make too sharp for a large ligand. Any other, and NH3, is raised by the layer's spreading pressure times its van der Waals footprint, and if it's volatile by at most its binding. Any attraction in DFT's layers is left out, unless single atoms gather into islands. A gas with a calculated vapour pressure counts as volatile above 1e-4 Pa, a sharp switch that can itself start or stop the growth. Only this cycle's own layers lend their curves, so another cycle on this face may crowd the same fragment differently. A molecule that may lie on top of the layer takes almost no room, so one that evaporates slowly can pile up past a layer. A metal complex's saddle is raised as its reactants are, and any other by the mean of its two sides. There are no hydrogen bonds between unlike species, so NH3 and H2O are hindered too much. In 5678 of our rev-vdW-DF2 calculations of a fragment or a saddle in a layer of another, made after this rule was chosen, the mean rise was 0.52 eV, and 0.80 eV by this rule, whose mean error was 0.50 eV (77% of the rises' mean size). 40% of those layers were of O, CO, Cl or F, and 75% on pure metals. A full layer can jam, since a step's products need their whole size in it, which can give a false lack of growth. Growth can be very sensitive to those sizes: making one residue 7% smaller cut one cycle's a hundredfold, and giving fragments that differ only in H their own sizes, in place of one, moved some onsets by over 200 K, in several functionals alike. The model also assumes that H crowds only H, that bare metal atoms crowd only each other, that a co-reactant's own O, N, halogen, Si, B, Al or Zn species crowd only each other (but for O beside a halide or oxide precursor), and that all the rest crowd each other. In DFT's layers those groups do crowd each other. The assumption stands in for a real layer's defects and for reactions on top of it, so the groups' amounts can add up to more than a real face holds. One further run has a single group. Where a layer was calculated in two cells, and its lone fragment binds more strongly in the wider one than in the narrower, that gain is left out, as is any smaller repulsion."}, "checks_against_measurements": ["This model missed our pass mark against published processes (70% of each outcome right, and temperatures within 50 K, better than guessing their median and 75% in order). So did an earlier version, whose cases guided its changes. It ran at its own doses, on flat faces, and is fitted to no case, but wasn't built blind to any. Growth counted, self-limited or not, at any temperature that the paper tried, unless one foreign solid stayed favoured. The figures are rev-vdW-DF2's. Its new cases are too few for a pass. Of 6 processes that grew the metal, it grew it in 3, but all of those are just old cases with one more dose. In 6 that grew an oxide or a nitride, it grew no metal, but nothing else either. For 7 precursors, its temperatures of decomposition were a mean 219 K from the published ones (42% of the absolute temperature; +162 K with its sign), or 120 K (23%; +40 K) if their carbon can become graphite, against 85 K for guessing their median. Many of the published ones are only upper bounds, and one is disputed. On the old cases, which are no test of the changes, it grew the metal in 19 of the 24 that did (RPBE in 4, and rev-vdW-DF2 in 2 if every adsorbate crowds every other), and wrongly in 3 of the 11 that didn't. It was off by 78 K (16%; +58 K) in 18 lowest reported temperatures of growth, against 47 K for guessing, and by 267 K (50%; +255 K) in 8 of decomposition, or 126 K (24%; +37 K) with graphite, against 86 K. Temperatures outside 50 to 650 °C count as those ends, and without graphite 9 of the 15 precursors didn't decompose below 650 °C. Most of the processes that grew the metal burn the ligands of Ru, Rh or Ir, and none confirms the model's growth from a chloride, or of a silicide or an aluminide.", "The model also missed our pass mark on published processes for Co, Cu, Ni, Pt, W and four nitrides, with no silicide or aluminide among them. They were listed beforehand, but the model was then changed after runs on closely related cycles, and a few weren't calculated. In rev-vdW-DF2 it grew the metal in 13 of 15 that did (7 if every adsorbate crowds every other, and 4 in RPBE), though two of those were only a Cu precursor's own decomposition. The count stayed at 13 until more of nitrogen's steps were added, which made it 14, but that came after these results had been seen, so the gain is no test. It grew the metal in just 2 of 12 more that had been set aside as poorer tests. It grew a conducting nitride in 2 of 10 that did, and only from 450 °C. Of 28 that gave an oxide, another nitride or nothing, it wrongly grew the conductor in 11 (4 with that crowding), and nothing in 14. With O₂ or O₃ as the only co-reactant, all 12 processes of Co, Cu, Ni and W really gave oxides, but it gave the metal in 7. It was off by a mean 122 K (23% of the absolute temperature; +89 K with its sign) in 11 lowest reported temperatures of growth, most of all on the nitrides, against 79 K for guessing their median. In 11 temperatures of decomposition, many only bounds and none on Cu or Ni, it was off by 264 K (51%; +264 K), or 135 K (26%; +84 K) with graphite, against 66 K. Those figures count as 650 °C the 2 that didn't grow below that, and the 7 that didn't decompose (1 with graphite).", "Against the tabulated enthalpies of 26 whole reactions of 12 precursors (halides, carbonyls and RuO₄), for each molecule of precursor, the mean absolute error was 1.57 eV (47% of the mean size) in rev-vdW-DF2, 1.59 (47%) in r²SCAN+rVV10, 1.94 (57%) in optB88-vdW and 1.76 (52%) in RPBE. Every one was too far uphill in every method, so the methods' spread doesn't show this error. VASP repeated three of them in all but RPBE, and was a further 0.05 to 0.36 eV uphill (2% to 13% of the error). In rev-vdW-DF2, 93 differences between them of over 0.3 eV (5.1 on average) were 15% off, and 95% had the right sign. So rev-vdW-DF2 missed our pass mark (0.5 eV and 15%). For 3 that burn two precursors' ligands, the mean absolute error was 5.53 eV (8.9% of the mean size) in rev-vdW-DF2, 4.46 (7.1%) in r²SCAN+rVV10, 5.67 (9.1%) in optB88-vdW and 4.88 (7.8%) in RPBE. So rev-vdW-DF2 missed our pass mark (the same).", "Against 15 barriers of small molecules on Ru, Rh, Ir and NiAl, derived from measurements (three are those of functionals that match molecular beams, one of them RPBE), the mean absolute error was 0.41 eV (46% of the mean size) in rev-vdW-DF2, 0.50 (55%) in r²SCAN+rVV10, 0.35 (39%) in optB88-vdW and 0.16 (18%) in RPBE. On average rev-vdW-DF2 put the 7 from the gas 0.56 eV (77%) too low, the 5 splittings on the surface 0.29 eV (31%) too low and the 3 recombinations 0.28 eV (22%) too high. In rev-vdW-DF2, 29 differences between them of over 0.2 eV (0.87 on average) were 58% off, and 86% had the right sign. So rev-vdW-DF2 missed our pass mark (0.2 eV and 25%, with differences under 50% off and 85% right in sign). RPBE met it. Trends between faces are barely tested. No measured case had a halogen, a precursor or a large ligand, or was on Mo or a silicide.", "Against 9 binding energies of H, O and small molecules on Ru, Rh and Ir, derived from measurements, the mean absolute error was 0.33 eV (29% of the mean size) in rev-vdW-DF2, 0.49 (43%) in r²SCAN+rVV10, 0.33 (29%) in optB88-vdW and 0.29 (25%) in RPBE. In rev-vdW-DF2, all of them were too strong. RPBE's error is mostly that of NH₃ and two alkanes, which it binds too weakly or not at all. In rev-vdW-DF2, 7 differences between them of over 0.2 eV (0.61 on average) were 25% off, and 100% had the right sign. So rev-vdW-DF2 missed our pass mark (0.2 eV and 25%, with differences under 50% off and 85% right in sign). Trends between faces are barely tested. No measured case had a halogen, a precursor or a large ligand, or was on Mo or a compound."], "this_network": {"fragments": 61, "steps": {"with a saddle": 84, "with no saddle on their lowest proposed path": 1, "with an estimated top": 3}, "layers": 12}, "how_steps_are_given": "Each functional's list is the reaction energy and the barrier (electronic, in eV), and log10 of the rate constant per second at 200, 300 and 400 °C. All are for the bare face, and count from reactants that lie apart, so crowding changes them. A rate is the constant times each reactant's coverage, and a landing's is for one site at its dose's pressure. The bonds and the prefactor are rev-vdW-DF2's, and the prefactor goes with the electronic barrier at 300 °C. The lists of fastest steps rank only scissions, chosen transfers and desorption, and not additions or most other reverse steps, which may be faster.", "cycle": {"simulation": "rev-vdW-DF2's at 400 °C", "outcome": "no growth of Mo5Si3, with solid SiC favoured", "route": "A closed route for one unit of film, which doesn't run at any useful rate. It's pieced together from the commonest steps in any of that simulation's cycles, with a preference for taking up a co-reactant and for ordinary by-products.", "net": {"reaction": "5 MoH2Cp2(g) + 3 SiH4(g) → Mo5Si3(s) + 10 CpH(g) + 6 H2(g)", "electronic energy, and free energy at 200, 300 and 400 °C with each gas at 1 bar, in eV": {"rev-vdW-DF2": [-2.61, -8.14, -9.33, -10.5], "r²SCAN+rVV10": [-2.08, -7.61, -8.8, -9.97], "optB88-vdW": [-2.16, -7.69, -8.88, -10.05], "RPBE": [-3.67, -9.2, -10.39, -11.56]}, "agreement": "The functionals agree on the sign at 300 °C, where they differ by up to 1.59 eV, or 17% of its mean size.", "by_other_methods": {"about": "Enthalpy at 298 K, partly from measurement. The gases and the solid's free atoms are in each method, in Gaussians, with rev-vdW-DF2's vibrations. The atoms condense by their elements' measured enthalpies of sublimation (CRC Handbook, 2000), and a compound forms from its elements in rev-vdW-DF2. It has no spin–orbit coupling, whose lowering of a heavy atom would put deposition further downhill. No rate or simulation uses it. Against the tabulated enthalpies of 12 reductions of gaseous halides and oxides by H₂, the mean absolute error was 0.46 eV (20% of the mean size) in ωB97M-V, 0.55 (23%) in ωB97M(2) and 0.35 (15%) in CCSD(T). So ωB97M-V missed our pass mark (0.5 eV and 15%). On the 26 reactions by which the slabs' methods were checked, the mean absolute error was 0.72 eV (21% of the mean size) in ωB97M-V, 0.85 (25%) in ωB97M(2) and 0.32 (9.4%) in CCSD(T). On the 3 that burn ligands, the mean absolute error was 1.68 eV (2.7% of the mean size) in ωB97M-V, 1.68 (2.7%) in ωB97M(2) and 0.32 (2.1%) in CCSD(T) (on the 1 that gave a value). No scored case had Rh or Ir.", "enthalpy_at_25_°C_eV": {"CCSD(T)": -4.19, "ωB97M-V": -5.44, "ωB97M(2)": -2.23}}}, "doses": [{"dose": "MoH2Cp2", "sum": "5 MoH2Cp2(g) + 3 Si* → Mo5Si3(s) + 10 CpH(g)", "steps": [{"step": "MoH2Cp2(g) → MoH2Cp2*", "times": "5", "rev-vdW-DF2": [-1.57, 0.0, 3.7, 3.7, 3.7], "r²SCAN+rVV10": [-1.71, 0.0, 3.7, 3.7, 3.7], "optB88-vdW": [-1.64, 0.0, 3.7, 3.7, 3.7], "RPBE": [0.1, 0.1, -2.8, -2.5, -2.2]}, {"step": "MoH2Cp2* → MoH2(Cp)* + (Cp)*", "times": "5", "note": "Its top is the highest of several saddles.", "rev-vdW-DF2": [-1.49, 0.31, 10.8, 11.2, 11.6], "r²SCAN+rVV10": [-1.53, 0.36, 10.2, 10.8, 11.2], "optB88-vdW": [-1.34, 0.3, 10.9, 11.3, 11.6], "RPBE": [-1.46, 0.28, 11.1, 11.5, 11.8], "bonds_at_the_saddle": "Mo–C 2.66 Å", "log10_prefactor": 14.0}, {"step": "MoH2(Cp)* → MoH(Cp)* + H*", "times": "5", "rev-vdW-DF2": [-0.32, 0.03, 13.0, 13.1, 13.1], "r²SCAN+rVV10": [-0.36, 0.03, 13.0, 13.1, 13.1], "optB88-vdW": [-0.34, 0.04, 13.0, 13.0, 13.0], "RPBE": [-0.33, 0.04, 13.0, 13.0, 13.0], "bonds_at_the_saddle": "Mo–H 2.08 Å", "log10_prefactor": 13.4}, {"step": "MoH(Cp)* → Mo(Cp)* + H*", "times": "5", "rev-vdW-DF2": [-0.08, 0.07, 12.6, 12.7, 12.8], "r²SCAN+rVV10": [-0.11, 0.06, 12.7, 12.8, 12.8], "optB88-vdW": [-0.09, 0.08, 12.5, 12.7, 12.7], "RPBE": [-0.11, 0.08, 12.5, 12.7, 12.7], "bonds_at_the_saddle": "Mo–H 2.15 Å", "log10_prefactor": 13.4}, {"step": "Mo(Cp)* → Mo(cyclo[CCHCHCHCH])* + H*", "times": "5", "rev-vdW-DF2": [0.58, 1.45, -1.6, 0.8, 2.5], "r²SCAN+rVV10": [0.58, 1.54, -2.6, 0.0, 1.8], "optB88-vdW": [0.66, 1.56, -2.8, -0.2, 1.7], "RPBE": [0.93, 1.68, -4.1, -1.2, 0.8], "bonds_at_the_saddle": "C–H 1.54 Å", "log10_prefactor": 13.5}, {"step": "Mo(cyclo[CCHCHCHCH])* → Mo* + cyclo[CCHCHCHCH]*", "times": "5", "note": "Its top is the highest of several saddles.", "rev-vdW-DF2": [1.7, 2.64, -15.1, -10.2, -6.8], "r²SCAN+rVV10": [1.7, 2.92, -18.1, -12.7, -8.9], "optB88-vdW": [1.6, 2.5, -13.6, -9.0, -5.7], "RPBE": [1.47, 2.74, -16.2, -11.1, -7.6], "bonds_at_the_saddle": "Mo–C 4.39 Å", "log10_prefactor": 13.0}, {"step": "cyclo[CCHCHCHCH]* + H* → (Cp)*", "times": "5", "rev-vdW-DF2": [0.32, 1.02, 2.4, 4.2, 5.6], "r²SCAN+rVV10": [0.43, 1.2, 0.5, 2.7, 4.2], "optB88-vdW": [0.31, 1.09, 1.7, 3.7, 5.1], "RPBE": [0.31, 1.26, -0.1, 2.1, 3.8], "bonds_at_the_saddle": "C–H 1.70 Å", "log10_prefactor": 13.3}, {"step": "(Cp)* + H* → CpH*", "times": "10", "rev-vdW-DF2": [-0.34, 0.63, 6.4, 7.6, 8.4], "r²SCAN+rVV10": [-0.39, 0.64, 6.2, 7.5, 8.3], "optB88-vdW": [-0.31, 0.66, 6.1, 7.3, 8.2], "RPBE": [-0.29, 0.59, 6.9, 8.0, 8.7], "bonds_at_the_saddle": "C–H 1.57 Å", "log10_prefactor": 13.1}, {"step": "CpH* → CpH(g)", "times": "10", "rev-vdW-DF2": [1.69, 1.69, 1.2, 4.2, 6.3], "r²SCAN+rVV10": [1.85, 1.85, -0.6, 2.7, 5.0], "optB88-vdW": [1.62, 1.62, 1.9, 4.8, 6.8], "RPBE": [0.48, 0.48, 13.0, 13.1, 13.1], "log10_prefactor": 19.0}, {"step": "Mo* → Mo(s)", "times": "5", "reaction_energy_eV": {"rev-vdW-DF2": -1.62, "r²SCAN+rVV10": -1.6, "optB88-vdW": -1.6, "RPBE": -1.41}}, {"step": "5/3 Mo(s) + Si* → 1/3 Mo5Si3(s)", "times": "3", "reaction_energy_eV": {"rev-vdW-DF2": -1.21, "r²SCAN+rVV10": -1.34, "optB88-vdW": -1.14, "RPBE": -1.21}}]}, {"dose": "SiH4", "sum": "3 SiH4(g) → 6 H2(g) + 3 Si*", "steps": [{"step": "SiH4(g) → SiH4*", "times": "3", "rev-vdW-DF2": [-1.12, 0.0, 5.2, 5.1, 5.1], "r²SCAN+rVV10": [-1.26, 0.0, 5.2, 5.1, 5.1], "optB88-vdW": [-1.0, 0.0, 5.2, 5.1, 5.1], "RPBE": [-0.52, 0.0, 5.2, 5.1, 5.1]}, {"step": "SiH4* → SiH3* + H*, with no saddle by assumption", "times": "3", "note": "Many starts of SiH4* fell apart as they relaxed on the learned potential PET-MAD, so the simulation lets it split and rejoin with no saddle, beside any path that has one. DFT didn't test that.", "reaction_energy_eV": {"rev-vdW-DF2": -0.72, "r²SCAN+rVV10": -0.73, "optB88-vdW": -0.76, "RPBE": -0.71}}, {"step": "SiH3* → SiH2* + H*", "times": "3", "rev-vdW-DF2": [0.0, 0.61, 6.9, 7.9, 8.7], "r²SCAN+rVV10": [0.0, 0.59, 7.1, 8.1, 8.8], "optB88-vdW": [0.0, 0.64, 6.5, 7.6, 8.4], "RPBE": [0.01, 0.56, 7.4, 8.3, 9.0], "bonds_at_the_saddle": "Si–H 1.83 Å", "log10_prefactor": 13.3}, {"step": "SiH2* → SiH* + H*", "times": "3", "rev-vdW-DF2": [-0.3, 0.32, 9.5, 10.0, 10.4], "r²SCAN+rVV10": [-0.38, 0.19, 10.9, 11.2, 11.4], "optB88-vdW": [-0.24, 0.39, 8.8, 9.4, 9.9], "RPBE": [-0.25, 0.24, 10.3, 10.7, 10.9], "bonds_at_the_saddle": "Si–H 1.88 Å", "log10_prefactor": 12.8}, {"step": "SiH* → Si* + H*", "times": "3", "rev-vdW-DF2": [0.0, 0.35, 9.8, 10.4, 10.8], "r²SCAN+rVV10": [0.0, 0.4, 9.2, 9.9, 10.4], "optB88-vdW": [0.08, 0.36, 9.7, 10.3, 10.7], "RPBE": [-0.04, 0.26, 10.7, 11.2, 11.5], "bonds_at_the_saddle": "Si–H 2.01 Å", "log10_prefactor": 13.5}, {"step": "2 H* → H2*", "times": "6", "note": "Its top is the highest of several saddles.", "rev-vdW-DF2": [1.01, 1.18, 2.1, 4.3, 6.0], "r²SCAN+rVV10": [1.17, 1.29, 0.9, 3.4, 5.2], "optB88-vdW": [0.96, 1.14, 2.5, 4.7, 6.3], "RPBE": [0.86, 1.11, 2.8, 5.0, 6.5], "bonds_at_the_saddle": "H–H 0.76 Å", "log10_prefactor": 14.8}, {"step": "H2* → H2(g)", "times": "6", "rev-vdW-DF2": [0.06, 0.06, 11.4, 11.4, 11.3], "r²SCAN+rVV10": [0.05, 0.05, 11.5, 11.4, 11.4], "optB88-vdW": [0.07, 0.07, 11.3, 11.2, 11.2], "RPBE": [-0.01, 0.0, 12.2, 12.0, 11.8], "log10_prefactor": 11.9}]}]}, "competing_reactions": {"fastest_steps_of_each_reactant_and_ligand": {"MoH2Cp2*": [{"step": "MoH2Cp2* → MoHCp2* + H*", "rev-vdW-DF2": [-0.84, 0.23, 11.7, 12.1, 12.4], "r²SCAN+rVV10": [-0.91, 0.25, 11.6, 12.0, 12.3], "optB88-vdW": [-0.7, 0.22, 11.9, 12.2, 12.5], "RPBE": [-0.79, 0.0, 13.0, 13.1, 13.1], "bonds_at_the_saddle": "Mo–H 2.42 Å", "log10_prefactor": 14.2}, {"step": "MoH2Cp2* → MoH2(Cp)* + (Cp)*", "values": "as above"}, {"step": "MoH2Cp2* → MoH2(cyclo[CCHCHCHCH])(Cp)* + H*", "rev-vdW-DF2": [-0.93, 0.76, 5.7, 6.9, 7.7], "r²SCAN+rVV10": [-0.9, 0.82, 5.1, 6.4, 7.3], "optB88-vdW": [-0.79, 0.89, 4.3, 5.8, 6.8], "RPBE": [-0.53, 0.91, 4.1, 5.6, 6.6], "bonds_at_the_saddle": "C–H 1.30 Å", "log10_prefactor": 13.6}, {"step": "MoH2Cp2* → MoH2Cp2(g)", "rev-vdW-DF2": [1.57, 1.57, 1.7, 4.5, 6.4], "r²SCAN+rVV10": [1.71, 1.71, 0.3, 3.3, 5.4], "optB88-vdW": [1.64, 1.64, 0.9, 3.9, 5.9], "RPBE": [-0.1, 0.0, 13.0, 13.1, 13.1], "log10_prefactor": 18.3}], "SiH4*": [{"step": "SiH4* → SiH3* + H*, with no saddle by assumption", "values": "as above"}, {"step": "SiH4* → SiH3* + H*", "note": "Its top isn't a converged saddle, but is held where a learned potential's was.", "rev-vdW-DF2": [-0.72, 0.2, 10.9, 11.3, 11.6], "r²SCAN+rVV10": [-0.73, 0.23, 10.6, 11.1, 11.4], "optB88-vdW": [-0.76, 0.16, 11.4, 11.7, 11.9], "RPBE": [-0.71, 0.22, 10.7, 11.1, 11.4], "log10_prefactor": 13.1}, {"step": "SiH4* → SiH4(g)", "rev-vdW-DF2": [1.12, 1.12, 4.3, 6.3, 7.6], "r²SCAN+rVV10": [1.26, 1.26, 2.8, 5.1, 6.6], "optB88-vdW": [1.0, 1.0, 5.6, 7.3, 8.5], "RPBE": [0.52, 0.52, 10.7, 11.6, 12.2], "log10_prefactor": 16.1}], "(Cp)*": [{"step": "(Cp)* → cyclo[CCHCHCHCH]* + H*", "rev-vdW-DF2": [-0.32, 0.71, 7.0, 8.1, 8.9], "r²SCAN+rVV10": [-0.43, 0.77, 6.3, 7.5, 8.4], "optB88-vdW": [-0.31, 0.78, 6.2, 7.4, 8.3], "RPBE": [-0.31, 0.96, 4.3, 5.9, 7.0], "bonds_at_the_saddle": "C–H 1.70 Å", "log10_prefactor": 14.3}, {"step": "(Cp)* → CHCHCHCHCH*", "rev-vdW-DF2": [-0.35, 0.64, 6.7, 7.8, 8.6], "r²SCAN+rVV10": [-0.34, 0.67, 6.4, 7.5, 8.4], "optB88-vdW": [-0.31, 0.67, 6.4, 7.5, 8.4], "RPBE": [0.0, 0.82, 4.8, 6.2, 7.3], "bonds_at_the_saddle": "C–C 2.09 Å", "log10_prefactor": 13.4}]}, "the_precursor_alone": {"about": "One dose and purge of the precursor on the clean face at 400 °C, in rev-vdW-DF2's simulation.", "gases_given_off_less_taken_up_per_nm2": {"H2(g)": 5.2, "MoH2Cp2(g)": -1.8, "CpH(g)": 0.014, "C2H2(g)": 0.0096}, "left_on_each_nm2": {"CCHCHCC*": 1.8, "Mo(cyclo[CCHCHCHCH])*": 1.3, "Mo(Cp)*": 0.58}, "one_of_its_routes": "MoH2Cp2(g) → Mo(Cp)* + CCHCHCC* + 5/2 H2(g)", "steps": [{"step": "MoH2Cp2(g) → MoH2Cp2*", "values": "as above"}, {"step": "MoH2Cp2* → MoHCp2* + H*", "values": "as above"}, {"step": "MoHCp2* → MoH(Cp)* + (Cp)*", "rev-vdW-DF2": [-0.97, 0.49, 7.7, 8.6, 9.3], "r²SCAN+rVV10": [-0.98, 0.54, 7.1, 8.2, 8.9], "optB88-vdW": [-0.98, 0.44, 8.2, 9.0, 9.6], "RPBE": [-1.0, 0.55, 7.0, 8.1, 8.8], "bonds_at_the_saddle": "Mo–C 2.89 Å", "log10_prefactor": 12.9}, {"step": "MoH(Cp)* → Mo(Cp)* + H*", "values": "as above"}, {"step": "(Cp)* → cyclo[CCHCHCHCH]* + H*", "values": "as above"}, {"step": "cyclo[CCHCHCHCH]* → CHCHCHCHC*", "rev-vdW-DF2": [0.01, 1.0, 2.8, 4.5, 5.8], "r²SCAN+rVV10": [0.04, 1.14, 1.3, 3.3, 4.7], "optB88-vdW": [0.02, 1.06, 2.1, 4.0, 5.3], "RPBE": [0.14, 1.17, 1.0, 3.0, 4.5], "bonds_at_the_saddle": "C–C 1.85 Å", "log10_prefactor": 13.3}, {"step": "CHCHCHCHC* → CCHCHCHC* + H*", "rev-vdW-DF2": [-0.33, 0.7, 7.5, 8.7, 9.5], "r²SCAN+rVV10": [-0.46, 0.73, 7.2, 8.4, 9.3], "optB88-vdW": [-0.25, 0.69, 7.6, 8.7, 9.5], "RPBE": [-0.17, 0.51, 9.5, 10.3, 10.9], "bonds_at_the_saddle": "C–H 1.66 Å", "log10_prefactor": 14.8}, {"step": "CCHCHCHC* → CCHCHCC* + H*", "rev-vdW-DF2": [0.53, 1.5, -0.5, 2.1, 3.9], "r²SCAN+rVV10": [0.65, 1.65, -2.1, 0.8, 2.8], "optB88-vdW": [0.47, 1.49, -0.4, 2.2, 4.0], "RPBE": [0.55, 1.44, 0.1, 2.6, 4.3], "bonds_at_the_saddle": "C–H 1.83 Å", "log10_prefactor": 15.2}, {"step": "2 H* → H2*", "times": "5/2", "values": "as above"}, {"step": "H2* → H2(g)", "times": "5/2", "values": "as above"}]}, "by_thermodynamics": {"about": "Each reactant's most favourable overall reaction by itself or with the film, whatever its rate, among the calculated solids and this network's gases, by rev-vdW-DF2's free energy at 300 °C.", "MoH2Cp2": {"reaction": "18/7 Mo5Si3(s) + MoH2Cp2(g) → 27/7 MoSi2(s) + 10 MoC(s) + 6 H2(g)", "electronic energy, and free energy at 200, 300 and 400 °C with each gas at 1 bar, in eV": {"rev-vdW-DF2": [-3.49, -6.98, -7.43, -7.9], "r²SCAN+rVV10": [-2.57, -6.07, -6.51, -6.99], "optB88-vdW": [-3.09, -6.59, -7.04, -7.51], "RPBE": [0.17, -3.33, -3.78, -4.25]}, "agreement": "The functionals agree on the sign at 300 °C, where they differ by up to 3.65 eV, or 59% of its mean size."}, "SiH4": {"reaction": "1/7 Mo5Si3(s) + SiH4(g) → 5/7 MoSi2(s) + 2 H2(g)", "electronic energy, and free energy at 200, 300 and 400 °C with each gas at 1 bar, in eV": {"rev-vdW-DF2": [-0.77, -1.26, -1.35, -1.44], "r²SCAN+rVV10": [-0.77, -1.25, -1.34, -1.44], "optB88-vdW": [-0.55, -1.04, -1.13, -1.22], "RPBE": [-0.56, -1.04, -1.13, -1.23]}, "agreement": "The functionals agree on the sign at 300 °C, where they differ by up to 0.22 eV, or 18% of its mean size."}}, "decomposition_in_the_gas": {"method": "Single points in Gaussian bases in our DFT code, on PBE0-D3(BJ) structures, for the single steps that a search with the learned potential OrbMol-v2 found likeliest. Saddles have transition-state theory's rates, and bonds that break without one a ceiling, from rejoining at every collision. The rates are for 10 Pa of the vapour in 100 Pa of N2, and are forward ones alone, so less is lost where the products rejoin. Surfaces, chains and routes of several steps aren't counted, and can be far faster. Against 5 measured rates of silanes' and aluminium alkyls' eliminations at high pressure, the rates were off by a mean factor of 18.1 in ωB97M-V, 19.8 in PBE0-D3(BJ) and 86.0 in r²SCAN-D4. As free-energy barriers, in ωB97M-V, 8 differences between them of over 0.2 eV (0.68 on average) were 29% off, and 100% had the right sign. So ωB97M-V missed our pass mark (tenfold, with differences under 50% off and 85% right in sign). No transition metal's rate was checked, nor the slowing at low pressure. These rates aren't in the simulation.", "MoH2Cp2": {"fastest_at_400_°C": "MoH2Cp2 → MoCp2 + H2", "doubts": ["Some of these results are doubtful; see the notes after them."], "log10 of a ceiling on the calculated channels' forward rate per second at 200, 300 and 400 °C": {"ωB97M-V": [-1.3, 1.6, 3.7], "PBE0-D3(BJ)": [-1.9, 1.2, 3.3], "r²SCAN-D4": [-2.4, 0.8, 3.0], "ωB97M(2)": [-4.0, -0.6, 1.8]}, "notes_on_the_results": {"doubts": ["The fastest channel, MoH2Cp2 → MoCp2 + H2, needs a change of spin, so its real rate may be lower by many powers of ten.", "CCSD(T)'s barrier of MoH2Cp2 → MoCp2 + H2 isn't given, as its restricted orbitals can't hold opposed spins."]}}, "SiH4": {"fastest_at_400_°C": "SiH4 → SiH2 + H2", "doubts": ["This molecule is one of the check's. At 837 °C and high pressure, ωB97M-V's rate for single molecules is 7.4 times too slow."], "log10 of the calculated channels' forward rate per second at 200, 300 and 400 °C": {"ωB97M-V": [-13.9, -9.4, -6.3], "PBE0-D3(BJ)": [-14.8, -10.2, -6.9], "r²SCAN-D4": [-15.2, -10.5, -7.2], "ωB97M(2)": [-14.9, -10.2, -7.0], "CCSD(T)": [-14.4, -9.8, -6.7]}}}}, "simulated_growth": {"about": "Simulated every 25 °C. Growth is the metal's atoms a nm² in the last cycle, and counts from 0.15. It's unlimited, as in chemical vapour deposition, if it's over 30 or if a dose of the precursor by itself still deposits over a quarter as much after 200 to 1,900 s of it, on the shared steps, which lack any traps or routes that this cycle's add. That deposit may then still be changing, by tenfold or more. What one reactant deposits otherwise is named at about that share, and etching is a net loss of the metal. Such rates assume an endless supply of gas. Self-limited growth needn't be saturated, since the cycle may clear the residues that stop a reactant by itself. A window is where growth is self-limited, the metal's share of the deposit is within 9 at.% of the film's, the precursor doesn't go on depositing with its residues, and no foreign solid is named. One is named only if it's favoured at the end of every dose (in unlimited growth, of the precursor's), among the elements and the incomplete set of compounds, nearly all binary, that were calculated. The face also has to hold over one atom a nm² of each of its foreign elements, even if only in whole ligands, so a solid may be favoured within a window too. Of several, the one that gains most for each of its atoms is named, though another may be more stable. All four functionals put every checked deposition from a halide, a carbonyl or RuO4 too far uphill, by about half of its enthalpy's mean size, so a lack of growth, or etching, may be false even where they agree.", "doubt": "The precursor's carbon has no sink in the model's main runs, so any that stays shuts the face, and limits the growth by assumption. A lack of deposition by the precursor alone, or a window's upper end, is therefore no sign that it's stable. In the other limit, if its carbon can also become graphite with no barrier, which may be too easy, the precursor alone first goes on depositing at 625 °C in rev-vdW-DF2. Only bare C atoms and chains become graphite, so any other fragments can jam the face, and delay that by over 100 K.", "rev-vdW-DF2": {"outcomes": {"50 to 75 °C": "no growth of Mo5Si3", "100 to 575 °C": "no growth of Mo5Si3, with solid SiC favoured", "600 to 650 °C": "no growth of Mo5Si3, with solid C favoured"}, "°C": [100, 150, 200, 250, 300, 350, 400], "Mo in a cycle": [0, 0, 0, 0, 0, 0, 0], "Si in a cycle": [0, 0, 0, 0, 0, 0, 0], "Mo from the precursor alone, with no sink for its carbon": [0, 0, 0, 0, 0, 0, 0], "Mo from the precursor alone, if its residues can form solids, and its carbon graphite, with no barrier": [0, 0, 0, 0, 0, 0, 0], "still_changing_in_the_last_cycle": "550 to 575 °C", "C left in broken ligands by its first dose": [7.5, 8.4, 8.8, 9.3, 10, 12, 15], "at_400_°C_where_the_cycles_give_no_growth": {"left_on_each_nm2": {"Si*": 18, "Mo(cyclo[CCHCHCHCH])*": 2.0, "CCC*": 1.7, "CCHCHCC*": 0.84}, "most_limiting_step": "Mo(cyclo[CCHCHCHCH])* → Mo* + cyclo[CCHCHCHCH]*, in the dose and purge of SiH4. Its barrier on the bare face is 2.64 eV. Made ten times faster both ways, it raises the growth a few cycles later from 7.6e-06 to 7.6e-05, the most of 25 tried that pile up no residue. Over the last 20 of 200 more cycles the mean growth is 7.7e-05 with that haste, and 7.8e-06 without. It makes a bare adatom, which real growth may not need."}}, "r²SCAN+rVV10": {"outcomes": {"50 to 100 °C": "no growth of Mo5Si3", "125 to 650 °C": "no growth of Mo5Si3, with solid SiC favoured"}, "°C": [100, 150, 200, 250, 300, 350, 400], "Mo in a cycle": [0, 0, 0, 0, 0, 0, 0], "Si in a cycle": [0, 0, 0, 0, 0, 0, 0], "Mo from the precursor alone, with no sink for its carbon": [0, 0, 0, 0, 0, 0, 0], "Mo from the precursor alone, if its residues can form solids, and its carbon graphite, with no barrier": [0, 0, 0, 0, 0, 0, 0], "still_changing_in_the_last_cycle": "650 °C", "C left in broken ligands by its first dose": [6.4, 7.6, 8.1, 8.4, 9.1, 10, 12], "at_400_°C_where_the_cycles_give_no_growth": {"left_on_each_nm2": {"Si*": 18, "Mo(cyclo[CCHCHCHCH])*": 2.1, "CCHCHCC*": 2.0, "CCC*": 0.23}, "most_limiting_step": "Mo(cyclo[CCHCHCHCH])* → Mo* + cyclo[CCHCHCHCH]*, in the dose and purge of SiH4. Its barrier on the bare face is 2.92 eV. Made ten times faster both ways, it raises the growth a few cycles later from 6e-08 to 6e-07, the most of 28 tried that pile up no residue. Over the last 20 of 200 more cycles the mean growth is 6.1e-07 with that haste, and 6.1e-08 without. It makes a bare adatom, which real growth may not need."}}, "optB88-vdW": {"outcomes": {"50 °C": "no growth of Mo5Si3", "75 to 625 °C": "no growth of Mo5Si3, with solid SiC favoured", "650 °C": "no growth of Mo5Si3, with solid C favoured"}, "°C": [100, 150, 200, 250, 300, 350, 400], "Mo in a cycle": [0, 0, 0, 0, 0, 0, 0], "Si in a cycle": [0, 0, 0, 0, 0, 0, 0], "Mo from the precursor alone, with no sink for its carbon": [0, 0, 0, 0, 0, 0, 0], "Mo from the precursor alone, if its residues can form solids, and its carbon graphite, with no barrier": [0, 0, 0, 0, 0, 0, 0], "still_changing_in_the_last_cycle": "500 to 525 °C", "C left in broken ligands by its first dose": [6.2, 7.6, 8.2, 8.7, 9.7, 10, 13], "at_400_°C_where_the_cycles_give_no_growth": {"left_on_each_nm2": {"Si*": 18, "Mo(cyclo[CCHCHCHCH])*": 1.8, "CCHCHCC*": 1.5, "CCC*": 0.87}, "most_limiting_step": "Mo(cyclo[CCHCHCHCH])* → Mo* + cyclo[CCHCHCHCH]*, in the dose and purge of SiH4. Its barrier on the bare face is 2.50 eV. Made ten times faster both ways, it raises the growth a few cycles later from 7.2e-05 to 0.00072, the most of 23 tried that pile up no residue. Over the last 20 of 200 more cycles the mean growth is 0.00068 with that haste, and 7.6e-05 without. It makes a bare adatom, which real growth may not need."}}, "RPBE": {"outcomes": {"50 to 650 °C": "no growth of Mo5Si3, with solid SiC favoured"}, "°C": [100, 150, 200, 250, 300, 350, 400], "Mo in a cycle": [0, 0, 0, 0, 0, 0, 0], "Si in a cycle": [0, 0, 0, 0, 0, 0, 0], "Mo from the precursor alone, with no sink for its carbon": [0, 0, 0, 0, 0, 0, 0], "Mo from the precursor alone, if its residues can form solids, and its carbon graphite, with no barrier": [0, 0, 0, 0, 0, 0, 0], "still_changing_in_the_last_cycle": "600 °C", "C left in broken ligands by its first dose": [0.032, 0.061, 0.1, 0.17, 0.26, 0.36, 0.49], "at_400_°C_where_the_cycles_give_no_growth": {"left_on_each_nm2": {"Si*": 18, "CCC*": 2.3, "Mo(Cp)*": 1.1, "Mo(cyclo[CCHCHCHCH])*": 0.28}, "most_limiting_step": "The face is still slowly filling with C, of which the doses remove less than they bring."}}, "rev-vdW-DF2, if every adsorbate crowds every other": {"50 to 125 °C": "no growth of Mo5Si3", "150 to 400 °C": "no growth of Mo5Si3, with solid SiC favoured", "425 to 650 °C": "no growth of Mo5Si3, with solid C favoured"}}, "one_simulated_cycle": {"about": "Cycle 100 of rev-vdW-DF2's simulation at 400 °C, on each nm². Only the largest amounts are given.", "doses": [{"dose": "MoH2Cp2", "gases_given_off_less_taken_up": {}, "left_after_its_purge": {"Si*": 18, "Mo(cyclo[CCHCHCHCH])*": 2.0, "CCC*": 1.7, "CCHCHCC*": 0.85, "Mo(Cp)*": 0.074}, "change_in_solids": {}}, {"dose": "SiH4", "gases_given_off_less_taken_up": {}, "left_after_its_purge": {"Si*": 18, "Mo(cyclo[CCHCHCHCH])*": 2.0, "CCC*": 1.7, "CCHCHCC*": 0.84, "Mo(Cp)*": 0.072}, "change_in_solids": {}}]}, "simulated_window_up_to_400_°C": {"rev-vdW-DF2": "none", "r²SCAN+rVV10": "none", "optB88-vdW": "none", "RPBE": "none", "agreement": "No functional has one.", "rev-vdW-DF2, if every adsorbate crowds every other": "none"}}